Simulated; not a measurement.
{"formula": "Zr3NiIrAuZn3", "space_group": "P-6", "property": "orbital make-up of the electronic states", "method": {"name": "r²SCAN, with Löwdin's projections of the states", "program": "our DFT code", "known_error": "In our tests on 61 crystals, our DFT code and VASP agreed within 0.05 eV on a centre and 1 point on a share nine times in ten, but another choice of orbitals often changes a share by 10 to 60% of itself, and typically moves a centre by 0.1 eV, or by 0.3 for an early metal's d and 0.7 for a metal's p."}, "notes": ["Our DFT code projects the states on free atoms' orbitals, made orthogonal by Löwdin's method, and our own script averages over energy, so counts and shares are approximate.", "A shell's centre is the mean energy of the middle 80% of its filled states, over all its element's atoms, and its marks are the means around their 10% and 90% points. Its count includes its share of the bonds, so a formally empty shell has one too.", "In our tests against measurement (in arXiv:1505.05245 and arXiv:2007.11150), r²SCAN put the d states of Zn and Cd 1.6 to 3.2 eV too high.", "Energies are from the Fermi level, and states are counted down to −12 eV, or −17 for Zr 4d and Zn 3d. A shell may have gaps between its marks, so its centre is a mean and needn't be a level. Weight in a distant band can pull a mark far out, and the centre too.", "Densities of states are of both spins, and are converged to about 5%, except beside narrow peaks and in dips. Those at the Fermi level are averaged over about 0.1 eV, so beside a steep edge they take in its tail.", "The rest of the states lies in shells that aren't named, such as most elements' outer s, or in no orbital, as between the atoms. Most metals' empty p shells aren't projected on, so their neighbours' counts and shares take in part of that weight.", "These states are calculated without spin–orbit coupling, which would split Au 5d and Ir 5d."], "values": {"filled_shells": {"Zr 4d": {"electrons_per_atom": 3.3, "centre_eV": -2.32, "lower_mark_eV": -5.5, "upper_mark_eV": -0.3}, "Ni 3d": {"electrons_per_atom": 8.9, "centre_eV": -2.1, "lower_mark_eV": -2.9, "upper_mark_eV": -1.2}, "Ir 5d": {"electrons_per_atom": 8.1, "centre_eV": -3.15, "lower_mark_eV": -4.6, "upper_mark_eV": -1.6}, "Au 5d": {"electrons_per_atom": 9.6, "centre_eV": -5.35, "lower_mark_eV": -7.1, "upper_mark_eV": -4.0}, "Zn 3d": {"electrons_per_atom": 9.9, "centre_eV": -7.33, "lower_mark_eV": -7.6, "upper_mark_eV": -6.7}}, "states_at_the_fermi_level_per_eV_per_atom": 0.53, "mean_states_per_eV_per_atom_in_ranges_from_the_fermi_level": {"−1.5 to 0 eV": 0.6, "−0.3 to 0 eV": 0.71, "0 to 0.3 eV": 0.57, "0 to 1.5 eV": 0.48}, "shares_at_the_fermi_level_percent": {"Zr 4d": 51, "Ni 3d": 8, "Ir 5d": 5, "Au 5d": 1, "Zn 3d": 1, "the rest": 35}, "states_at_the_fermi_level_per_eV_per_atom_of_its_element": {"Zr 4d": 0.8, "Ni 3d": 0.38, "Ir 5d": 0.21, "Au 5d": 0.062, "Zn 3d": 0.008}}, "structure": {"cell": {"a": 7.164, "c": 3.417}, "sites": [["Zr", "3j", 0.074, 0.3333, 0], ["Ni", "1b", 0, 0, 0.5], ["Ir", "1d", "1/3", "2/3", 0.5], ["Au", "1e", "2/3", "1/3", 0], ["Zn", "3k", 0.3856, 0.3229, 0.5]], "relaxed_in": "r²SCAN", "starting_structure": "a calculated one from the Open Quantum Materials Database"}, "ground_state": {"method": "r²SCAN", "program": "our DFT code", "energy_above_hull_meV_per_atom": 3, "magnetic_order": "none"}, "notes_on_the_results": {"notes": ["Within 1.5 eV of the Fermi level the density of states, per eV and atom and averaged over about 0.1 eV, is highest (0.80) at +1.35 eV. Within 1.5 eV of the Fermi level it is lowest (0.31) at +0.55 eV."]}, "run_times": {"this_property": ["Our DFT code, r²SCAN single point with density of states (9 atoms, 360 k-points, 2,299-point k-mesh for the density of states): 33 s on 16 vCPUs (AMD EPYC)."]}}